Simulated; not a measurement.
{"material": "P4₂/mnm TaO₂(110) on P6₃/mmc CrSb(0001)", "family": "joints between two conductors", "design": {"substrate": "CrSb", "film": "TaO2", "fit": 1}, "method": "One abrupt interface between two stoichiometric slabs in vacuum, at 0 K, with the film strained to the substrate. Indices are on the axes of each space group's standard setting. Each crystal was relaxed beforehand in r²SCAN+rVV10 in VASP. The learned potential PET-MAD ranked its faces and endings, and with D3 chose the arrangement, and but for magnetic metals and some other magnets set the film's thinning and inner displacements and each slab's far face, which DFT holds as they are. r²SCAN+rVV10 in our DFT code (PAW, 480 eV, dipole correction) relaxed up to 6 Å on each side of the interface, and the same atoms of each slab alone, for up to three pairs of endings. The values are those of the pair with the highest work of separation less the cost of its two cuts, which is the potential's less what the bare slabs gain in DFT.", "check_against_measurements": {"summary": "The works were compared with published values for 30 pairs. The 6 pairs of solid elements, whose values rest on estimated surface energies, were 0.27 J/m² off (root mean square), but the 24 of a metal on a carbide, nitride or boride, mostly measured as liquid drops and then raised by 28% (the median by which the solid metals' calculated surface energies exceed their liquids' measured surface tensions), were 1.3 J/m² too high on average, and their differences hardly beat predicting none (1.15 against 1.26 J/m²). The work functions of 41 faces, nearly all of elements, were 0.31 eV off, and 0.11 eV too low on average. Works between other compounds, and the distance, are unchecked. About a fifth of the library was added after this comparison: most of its magnets, ordered alloys and semimetals, every crystal of over 24 atoms, and those with Pr, Nd or a noble gas.", "properties": {"work of separation": {"bar": "missed, with an error in a change of 1.18 J/m², against a bar of 0.45 and 1.44 for predicting no change", "least_change_taken_as_resolved": "1.45 J/m²"}, "contact potential": {"bar": "missed, with an error in a change of 0.41 eV, against a bar of 0.30 and 0.82 for predicting no change", "least_change_taken_as_resolved": "0.45 eV"}}}, "warnings": ["r²SCAN often makes a magnetic metal's moments too large, as it may CrSb's.", "Nothing tests how far the two crystals would react in time, or whether this interface could be grown. Other faces, endings or oxygen contents can give very different values."], "substrate": {"formula": "CrSb", "space_group": "P6_3/mmc", "lattice_lengths_A": [4.161, 4.161, 5.501], "face": "(0001)", "cells_in_the_ending": 1, "outer_planes_before_relaxing": "Cr, Sb at 1.4 Å, Cr at 2.8 Å", "on_the_relaxed_bare_face": "each element's outermost atom lies at a depth of 0.0 Å for Cr and 1.3 Å for Sb", "space_group_note": "The group is that without the spins. The cell was relaxed in a magnetic order of lower symmetry.", "bare_work_function_eV": 3.47}, "film": {"formula": "TaO2", "space_group": "P4_2/mnm", "lattice_lengths_A": [4.948, 4.948, 2.853], "face": "(110)", "cells_in_the_ending": 1, "outer_planes_before_relaxing": "O, Ta₂O₂ at 1.5 Å", "on_the_relaxed_bare_face": "each element's outermost atom lies at a depth of 0.0 Å for O and 1.3 Å for Ta", "note": "The lattice lengths are the unstrained crystal's, and the bare levels the strained film's.", "bare_work_function_eV": 3.86}, "fit": "3 cells of TaO₂(110) on 4 of CrSb(0001), with [1-10] along [1-100], in 60.0 Å² and 112 atoms; the film is strained by +3.0% and −2.8% in the plane and +0.5% along its normal", "values": {"work_of_separation_J_per_m2": 1.73, "shortest_distance_across_A": 1.99, "contact_potential_eV": 0.39}, "standard_errors": {}, "definitions": {"work_of_separation_J_per_m2": "The energy to part the interface into two relaxed slabs, with the film still strained.", "shortest_distance_across_A": "The shortest distance between an atom of the substrate and one of the film.", "contact_potential_eV": "The film's work function less the substrate's, on the bare faces that join."}, "search": ["the learned potential PET-MAD, with D3's dispersion, relaxed 32 placings of 2 pairs of endings, and has a work of separation of 3.28 J/m² for this one", "CrSb ends, before relaxing and in one cell of its face, in Cr, Sb at 1.4 Å, Cr at 2.8 Å", "TaO₂ ends, before relaxing and in one cell of its face, in O, Ta₂O₂ at 1.5 Å", "the potential has no spin, and was given V in place of Cr", "in the search, magnetic CrSb kept its bulk's structure throughout"], "other_endings": [], "bonding": "shortest distance across 1.99 Å (O–Cr, the film's atom first); contacts within 1.17 times their covalent radii and 0.7 Å of both atoms' shortest: O–Cr 18.3 per nm² at 1.99–2.40 Å, Ta–Sb 5.0 per nm² at 2.99–3.06 Å", "magnetism": ["bulk CrSb is antiferromagnetic, with 3.4 µB on Cr, which came lowest from 6 collinear starts in VASP's r²SCAN before it was relaxed, by 107 meV for each magnetic atom; longer and non-collinear orders weren't tried, and the real crystal's may differ", "in our DFT code's spheres, which differ from VASP's, its magnetic atoms nearest the interface have 2.4 to 3.0 µB on Cr, against 3.9 µB on Cr at the bare face; inside the slab they have 3.1 to 3.2 µB on Cr", "CrSb's cells are counted as magnetic ones, and its slab's moments needn't cancel", "with spins started as in the bulk, the joined cell has 6.8 µB, and its parts 16.2"], "moments_of_the_structures_atoms_bohr_magnetons": [-0.28, 3.17, 0.03, -3.25, -0.01, 3.09, 0.03, -3.03, -0.0, 2.44, -0.28, 3.17, 0.03, -3.26, -0.02, 3.25, -0.02, -3.38, 0.0, 2.8, -0.28, 3.17, 0.03, -3.27, -0.01, 3.17, 0.04, -3.22, -0.0, 2.97, -0.28, 3.17, 0.03, -3.26, -0.01, 3.25, -0.02, -3.38, -0.06, 2.79, -0.03, -0.02, -0.07, 0.0, 0.0, -0.0, -0.0, -0.04, -0.01, -0.0, -0.0, 0.0, -0.01, -0.04, -0.06, -0.0, -0.0, -0.0, -0.0, -0.32, -0.14, -0.0, -0.0, 0.01, -0.03, -0.02, -0.07, 0.0, 0.0, -0.0, -0.0, -0.04, -0.01, -0.0, -0.0, -0.0, -0.01, -0.02, -0.1, -0.0, -0.0, -0.0, -0.01, -0.05, 0.02, -0.0, -0.01, -0.02, -0.03, -0.02, -0.07, 0.0, 0.0, -0.0, -0.0, -0.04, -0.01, -0.0, -0.0, -0.0, -0.01, -0.02, -0.06, -0.0, -0.0, -0.0, -0.01, -0.05, -0.14, -0.0, -0.0, -0.02], "structure": {"cell_A": [[0.0, 7.207, 0.0], [-8.322, 0.0, 0.0], [0.0, 0.0, 40.32]], "symbols": "Sb Cr Sb Cr Sb Cr Sb Cr Sb Cr Sb Cr Sb Cr Sb Cr Sb Cr Sb Cr Sb Cr Sb Cr Sb Cr Sb Cr Sb Cr Sb Cr Sb Cr Sb Cr Sb Cr Sb Cr O Ta Ta O O O O Ta Ta O O O O Ta Ta O O O O Ta Ta O O O O Ta Ta O O O O Ta Ta O O O O Ta Ta O O O O Ta Ta O O O O Ta Ta O O O O Ta Ta O O O O Ta Ta O O O O Ta Ta O O O", "substrate_atoms": 40, "positions_from_the_learned_potential_A": [[-2.08, 1.2, 7.02], [-4.16, 0.0, 8.39], [-4.16, 2.4, 9.77], [-4.16, 0.0, 11.14], [-2.08, 1.2, 12.52], [-4.16, 0.0, 13.9], [-4.16, 2.4, 15.27], [-4.16, 0.0, 16.65], [-2.08, 1.2, 18.02], [-4.16, 0.0, 19.4], [-4.16, 4.8, 7.02], [-6.24, 3.6, 8.39], [-6.24, 6.01, 9.77], [-6.24, 3.6, 11.14], [-4.16, 4.8, 12.52], [-6.24, 3.6, 13.9], [-6.24, 6.01, 15.27], [-6.24, 3.6, 16.65], [-4.16, 4.8, 18.02], [-6.24, 3.6, 19.4], [-6.24, 1.2, 7.02], [0.0, 0.0, 8.39], [-8.32, 2.4, 9.77], [0.0, 0.0, 11.14], [-6.24, 1.2, 12.52], [0.0, 0.0, 13.9], [-8.32, 2.4, 15.27], [0.0, 0.0, 16.65], [-6.24, 1.2, 18.02], [0.0, 0.0, 19.4], [-8.32, 4.8, 7.02], [-2.08, 3.6, 8.39], [-2.08, 6.01, 9.77], [-2.08, 3.6, 11.14], [-8.32, 4.8, 12.52], [-2.08, 3.6, 13.9], [-2.08, 6.01, 15.27], [-2.08, 3.6, 16.65], [-8.32, 4.8, 18.02], [-2.08, 3.6, 19.4], [-4.16, 5.38, 33.3], [-4.15, 1.77, 31.7], [-5.54, 5.37, 32.01], [-5.54, 0.29, 32.11], [-5.54, 3.24, 32.12], [-4.16, 5.37, 30.51], [-4.16, 1.77, 29.86], [-4.16, 5.38, 28.35], [-5.55, 1.77, 28.28], [-5.55, 3.81, 28.41], [-5.55, 6.95, 28.41], [-4.16, 1.77, 26.81], [-4.16, 5.38, 26.33], [-4.16, 1.78, 24.82], [-5.52, 5.41, 24.75], [-5.53, 0.23, 24.88], [-5.55, 3.32, 24.8], [-4.15, 5.32, 23.2], [-4.16, 1.65, 22.83], [-4.16, 5.13, 21.04], [-5.44, 1.58, 21.3], [-5.63, 3.71, 21.33], [-5.47, 6.8, 21.13], [-4.17, 2.12, 19.79], [-6.93, 5.38, 33.3], [-6.92, 1.77, 31.7], [-8.32, 5.37, 32.01], [-8.32, 0.29, 32.11], [-8.32, 3.24, 32.12], [-6.93, 5.37, 30.51], [-6.93, 1.77, 29.86], [-6.93, 5.38, 28.35], [-8.32, 1.77, 28.28], [-8.32, 3.81, 28.41], [-0.0, 6.95, 28.41], [-6.93, 1.77, 26.81], [-6.93, 5.38, 26.33], [-6.98, 1.79, 24.83], [-8.29, 5.41, 24.78], [-0.0, 0.21, 24.89], [-0.0, 3.39, 24.81], [-6.92, 5.49, 23.29], [-6.73, 1.56, 22.87], [-7.0, 5.39, 21.18], [-8.32, 2.01, 21.82], [-0.0, 3.89, 21.8], [-0.0, 7.05, 21.35], [-7.13, 1.93, 20.21], [-1.38, 5.38, 33.3], [-1.38, 1.77, 31.7], [-2.77, 5.37, 32.01], [-2.77, 0.29, 32.11], [-2.77, 3.24, 32.12], [-1.38, 5.37, 30.51], [-1.39, 1.77, 29.86], [-1.39, 5.38, 28.35], [-2.77, 1.77, 28.28], [-2.77, 3.81, 28.41], [-2.78, 6.95, 28.41], [-1.39, 1.77, 26.81], [-1.39, 5.38, 26.33], [-1.35, 1.78, 24.83], [-2.82, 5.4, 24.76], [-2.79, 0.23, 24.88], [-2.78, 3.32, 24.8], [-1.4, 5.49, 23.32], [-1.58, 1.56, 22.87], [-1.33, 5.38, 21.21], [-2.88, 1.58, 21.29], [-2.69, 3.71, 21.33], [-2.86, 6.8, 21.13], [-1.19, 1.94, 20.21]], "relaxed_positions_A": [[-2.08, 1.2, 7.02], [-4.16, 0.0, 8.39], [-4.16, 2.4, 9.77], [-4.16, 0.0, 11.14], [-2.08, 1.2, 12.52], [-4.16, 0.0, 13.9], [-4.16, 2.43, 15.28], [-4.16, -0.01, 16.54], [-2.12, 1.18, 17.78], [-4.16, 0.32, 19.45], [-4.16, 4.8, 7.02], [-6.24, 3.6, 8.39], [-6.24, 6.01, 9.77], [-6.24, 3.6, 11.14], [-4.16, 4.8, 12.52], [-6.24, 3.6, 13.9], [-6.25, 6.0, 15.24], [-6.26, 3.71, 16.77], [-4.16, 5.05, 18.25], [-6.08, 3.62, 19.47], [-6.24, 1.2, 7.02], [0.0, 0.0, 8.39], [-8.32, 2.4, 9.77], [0.0, 0.0, 11.14], [-6.24, 1.2, 12.52], [0.0, 0.0, 13.9], [-8.32, 2.41, 15.34], [-0.0, -0.08, 16.66], [-6.2, 1.18, 17.77], [0.02, 0.53, 19.51], [-8.32, 4.8, 7.02], [-2.08, 3.6, 8.39], [-2.08, 6.01, 9.77], [-2.08, 3.6, 11.14], [-8.32, 4.8, 12.52], [-2.08, 3.6, 13.9], [-2.07, 6.0, 15.24], [-2.06, 3.71, 16.77], [-8.32, 5.05, 18.76], [-2.24, 3.62, 19.47], [-4.16, 5.6, 33.51], [-4.15, 1.98, 31.91], [-5.54, 5.58, 32.22], [-5.55, 0.51, 32.32], [-5.55, 3.45, 32.33], [-4.16, 5.59, 30.72], [-4.16, 1.99, 30.08], [-4.16, 5.59, 28.57], [-5.55, 1.99, 28.49], [-5.55, 4.02, 28.62], [-5.55, 7.16, 28.62], [-4.16, 1.99, 27.02], [-4.16, 5.59, 26.54], [-4.16, 1.99, 25.03], [-5.49, 5.63, 24.98], [-5.52, 0.45, 25.12], [-5.54, 3.5, 25.01], [-4.16, 5.6, 23.4], [-4.16, 1.83, 23.1], [-4.16, 5.35, 21.22], [-5.44, 1.8, 21.54], [-5.58, 3.89, 21.6], [-5.51, 7.0, 21.22], [-4.16, 2.25, 19.92], [-6.93, 5.6, 33.51], [-6.93, 1.98, 31.91], [-8.32, 5.58, 32.22], [-8.32, 0.51, 32.32], [-8.32, 3.45, 32.33], [-6.93, 5.59, 30.72], [-6.94, 1.99, 30.08], [-6.94, 5.59, 28.57], [-8.32, 1.99, 28.49], [-8.32, 4.02, 28.62], [-0.0, 7.16, 28.62], [-6.94, 1.99, 27.02], [-6.94, 5.59, 26.54], [-7.04, 1.99, 25.01], [-8.32, 5.59, 25.05], [0.0, 0.39, 25.12], [0.0, 3.64, 25.1], [-6.93, 5.67, 23.52], [-6.69, 1.69, 23.08], [-7.02, 5.51, 21.49], [-8.33, 2.07, 22.09], [-0.0, 3.97, 22.01], [-0.0, 7.2, 21.52], [-7.09, 2.09, 20.41], [-1.38, 5.6, 33.51], [-1.38, 1.98, 31.91], [-2.77, 5.58, 32.22], [-2.77, 0.51, 32.32], [-2.77, 3.45, 32.33], [-1.39, 5.59, 30.72], [-1.39, 1.99, 30.08], [-1.39, 5.59, 28.57], [-2.77, 1.99, 28.49], [-2.77, 4.02, 28.62], [-2.78, 7.16, 28.62], [-1.39, 1.99, 27.02], [-1.39, 5.59, 26.54], [-1.29, 1.99, 25.02], [-2.83, 5.62, 24.98], [-2.8, 0.44, 25.13], [-2.78, 3.51, 25.01], [-1.39, 5.67, 23.52], [-1.64, 1.68, 23.08], [-1.3, 5.51, 21.49], [-2.89, 1.8, 21.54], [-2.74, 3.9, 21.6], [-2.82, 7.0, 21.22], [-1.24, 2.1, 20.42]], "largest_force_eV_per_A": 0.063}, "run_times": ["structure search with the learned potential PET-MAD and D3 (112 atoms): 290 s on 16 vCPUs (AMD EPYC).", "r²SCAN+rVV10 relaxation of a slab in our DFT code, 3 runs (40 to 112 atoms): 82 to 2,329 s each on 16 vCPUs (Intel Xeon).", "r²SCAN+rVV10 single point of a slab in our DFT code (112 atoms): 528 s on 60 vCPUs (Intel Xeon).", "r²SCAN+rVV10 single point of a slab in our DFT code, 2 runs (40 to 72 atoms): 144 to 210 s each on 16 vCPUs (Intel Xeon)."]}